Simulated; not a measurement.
{"formula": "Zr6SnN", "space_group": "R-3", "property": "Bader charges", "method": {"name": "r²SCAN, with Bader's analysis of the density", "program": "our DFT code", "known_error": "In our tests on over 100 crystals, our DFT code's and VASP's mean charges of an element differed by 0.01 e in the median, and by about 0.3 e at most, in perchlorates, where our DFT code's match a calculation with all the electrons."}, "notes": ["A Bader charge is not an oxidation state: in a salt it's usually smaller, and in an alloy it also counts how the atoms share the space.", "Our own script averages the atoms' charges, and gives any maximum of the density on a bond between two like atoms of a non-metal or metalloid to those atoms.", "Electrons between the atoms, as in an electride, count as an atom's unless the density has a maximum there.", "The values leave out spin–orbit coupling."], "values": {"mean_charges_e": {"Zr": 0.61, "Sn": -1.62, "N": -2.04}, "mean_basin_volumes_Å3": {"Zr": 20.2, "Sn": 30.9, "N": 12.5}}, "structure": {"cell": {"a": 8.636, "c": 7.64}, "sites": [["Zr", "18f", 0.0873, 0.2521, 0.655], ["Sn", "3a", 0, 0, 0], ["N", "3b", 0, 0, 0.5]], "relaxed_in": "r²SCAN", "starting_structure": "a calculated one from the Alexandria database"}, "ground_state": {"method": "r²SCAN", "program": "our DFT code", "energy_above_hull_meV_per_atom": 51, "magnetic_order": "none"}, "run_times": {"this_property": ["Our DFT code, r²SCAN single point with Bader charges (8 atoms, 540 k-points): 36 s on 4 vCPUs (AMD EPYC)."]}}